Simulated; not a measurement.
{"formula": "Ta2Pd3Se8", "space_group": "Pbam", "property": "point defect", "of": {"defect": "interstitial Ta"}, "method": {"name": "r²SCAN supercell at one k-point, searched from several starting structures in PBEsol, corrected for its size, and set against HSE06's band edges", "program": "VASP 6.6.1, with our DFT code for the band edges and the permittivity, and pydefect 0.10.1 for the correction"}, "notes": ["Charges from +5 to −3 were calculated, in a supercell of 78 atoms whose images lie 10.7 Å apart. There, at one mean-value k-point, away from Γ, VASP relaxed 28 defect structures with PBEsol, and then, with r²SCAN, the best at each charge that the defect held. A relaxation stops, often at its first step in the second functional, once it is predicted to gain under 4 meV more in the first or 8 meV in the second, and that gain is counted. One that runs out of steps may have up to 50 meV left. The size correction (after Kumagai and Oba) uses a static permittivity of 11.5 to 17.7 by axis."], "caution": "Some of these results are doubtful; see the notes after them.", "structure": {"cell": {"a": 11.053, "b": 15.456, "c": 3.583}, "sites": [["Pd", "2a", 0, 0, 0], ["Pd", "4g", 0.1406, 0.2782, 0], ["Ta", "4h", 0.2007, 0.8769, 0.5], ["Se", "4g", 0.0322, 0.8434, 0], ["Se", "4g", 0.2223, 0.9996, 0], ["Se", "4h", 0.0679, 0.3759, 0.5], ["Se", "4h", 0.2334, 0.7134, 0.5]], "relaxed_in": "r²SCAN", "starting_structure": "a calculated one from the Materials Project"}, "values": {"host_band_gap_eV": 1.24, "stable_charges": [4, 3, 2, 1], "further_charges_may_be_stable": true, "transition_levels": [{"charges": "+4/+3", "above_valence_band_eV": 0.08, "below_conduction_band_eV": 1.16}, {"charges": "+3/+2", "above_valence_band_eV": 0.41, "below_conduction_band_eV": 0.83}, {"charges": "+2/+1", "above_valence_band_eV": null, "below_conduction_band_eV": null}], "formation_energy_with_fermi_level_at_valence_band_top_eV": {"+4": 0.98, "+3": 1.06, "+2": 1.47, "+1": null}, "formation_energy_with_fermi_level_in_mid_gap_eV": 2.7, "growth_for_these_energies": {"favours_the_defect": "most", "chemical_potentials_from_elements_at_0_K_eV": {"Ta": -1.32}, "in_equilibrium_with": ["solid TaPd₅ from Alexandria", "solid TaSe₂ from the Materials Project"]}, "opposite_growth": {"chemical_potentials_from_elements_at_0_K_eV": {"Ta": -3.17}, "in_equilibrium_with": ["elemental Se", "solid PdSe₂ from the Materials Project"], "adds_to_formation_energy_eV": 1.85}, "unpaired_electrons": {"+4": 1, "+3": 2, "+2": 3}, "capture_of_a_carrier": {"charge_before": 3, "captures": "electron", "zero_phonon_line_eV": 0.83, "relaxation_energy_eV": 0.07, "mean_phonon_energy_meV": null, "huang_rhys_factor": null, "classical_barrier_to_nonradiative_capture_eV": null, "emission_peak_if_radiative_eV": 0.75, "emission_width_at_300_K_eV": 0.14}}, "ground_state": {"method": "r²SCAN", "program": "our DFT code", "energy_above_hull_meV_per_atom": 0, "magnetic_order": "none"}, "notes_on_the_results": {"notes": ["Aligned by the mean electrostatic potential, HSE06's valence-band top lies 0.27 eV below r²SCAN's, and its conduction-band bottom 0.18 eV above r²SCAN's, whose gap is 0.79 eV with the supercell's settings. These values leave out spin–orbit coupling, which narrows the ground state's gap by 0.02 eV. Unless it is said below, a deep level stays put while those edges move, so its depth changes by that edge's shift.", "The level (+2/+1) isn't given: a further electron may well be held like the one before it, but this method can't show how deeply. It isn't known whether the defect can turn negative.", "At a charge of +3, with two unpaired electrons and 50% of the atoms' spin on one Ta, it has 5 Se at 2.55 to 2.61 Å and 1 Pd at 2.98 Å. At a charge of +2, with three unpaired electrons and 44% of the atoms' spin on one Ta, it has 5 Se at 2.57 to 2.60 Å and 1 Pd at 3.03 Å. At a charge of +4, with one unpaired electron and 62% of the atoms' spin on one Ta, it has 5 Se at 2.52 to 2.64 Å and 1 Pd at 2.92 Å.", "From its element at 0 K, whatever else that would form, it costs 1.32 eV less.", "At a charge of +3 the defect can capture an electron from the conduction-band bottom, which frees 0.83 eV. The atoms then move, by 2.8 amu^½ Å in mass-weighted distance, and give 0.07 eV to phonons, so the emission peaks at 0.75 eV. They relax too little within the cell for the phonons' energy to be told from noise, but by a classical estimate the band is 0.14 eV wide at half its height at 300 K. As it came, that energy is 13 meV, for a Huang–Rhys factor of 5.8, which is only for information. The two states' parabolas cross 1.9 eV up, which is the classical barrier to capture without light. Any error in HSE06's gap passes into these energies. With so little relaxation the barrier can't be told from noise either. In our tests in GaN, this method's emission peaks were 0.15 to 0.9 eV too low.", "Where Ta has a partly filled d or f shell, its levels are less sure, since r²SCAN misplaces such a shell. That near the valence-band top, and at so high a charge, (+4/+3) may not lie in the gap at all, given the error of the correction for the cell's size.", "These further numbers aren't settled. By r²SCAN's own states, at +5, +4, +3, +2, +1, 0, −1, −2 and −3, the metastable (+1/0) lies 0.01 eV below the conduction-band bottom, and (+2/+1) lies 0.25 eV inside the conduction band. A carrier in a wide orbital is counted from its band edge there, and moves with it from r²SCAN to HSE06. The energy of so spread an electron depends on the cell. At its one k-point, the perfect crystal's lowest empty level lies 0.14 eV above the conduction-band bottom.", "Whether a charge more negative than +1 is stable isn't known, since that turns on an energy that this method can't give.", "These numbers aren't settled, and are only for information. With the Fermi level at the valence-band top, the formation energy came out at 1.15 eV at a charge of +5, 2.50 eV or less at +1, 3.69 eV or less at 0 and 8.61 eV at −3. A bound isn't a run's energy, but that of the next charge with a weakly bound carrier added.", "The size correction reaches 1.8 eV, so the energy at a charge of +4 is less sure. The level (+4/+3) lies inside r²SCAN's own valence band, and would leave the gap if it moved with that edge to HSE06's. Each charge's spin was chosen at a k-point that splits degenerate levels, and in PBEsol unless another came close there, so a higher one may be the true one. Only its likeliest places were calculated, so a lower one may have been missed. Only the nearest neighbours are listed, so longer bonds may be left out.", "The remaining notes are on the crystal's structure and ground state.", "At its size, the gap in r²SCAN is typically 20 to 40% too narrow, by our tests, and can be under half the real one."], "on_the_method": {"known_error": "This sort of defect wasn't checked systematically, but donors' levels deeper than 0.1 eV were 0.4 eV from measured ones on average, and anion vacancies' 0.6 eV; formation energies were 0.5 eV off for Schottky and Frenkel pairs, nearly all in halides, and a like calculation of neutral oxygen vacancies was 0.8 eV off."}}, "run_times": {"this_property": ["Our DFT code, r²SCAN single point (26 atoms, 20 k-points): 28 s on 4 vCPUs (AMD EPYC).", "Our DFT code, HSE06 single point with band energies (26 atoms, 24 k-points, bands at 5 k-points): 6.0 min on 32 vCPUs (AMD EPYC).", "Our DFT code, HSE06 single point (26 atoms, 24 k-points): 4.1 min on 32 vCPUs (AMD EPYC).", "Our DFT code, r²SCAN single point with band energies (26 atoms, 32 k-points, bands at 4 k-points): 44 s on 4 vCPUs (AMD EPYC).", "Our DFT code, r²SCAN DFPT Γ-point phonons, permittivity and Born charges with their ground state (26 atoms, 40 k-points, 144-point k-mesh for the density and further k-points of its own for the field's response): 18 s on one H100 GPU.", "pydefect, finite-size charge corrections, 36 runs: 2 to 4 s each on 4 vCPUs, summing to 93 s.", "Its runs, timed or not, include those on the perfect crystal, and any on an element, but not those behind its hull of competing phases."]}}